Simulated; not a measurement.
{"formula": "Na4OI2", "space_group": "I4/mmm", "property": "band gap under pressure", "method": {"name": "r²SCAN, from cells of slightly less and more volume with the shape and atoms relaxed, at 0 K", "program": "dft", "known_error": "In our tests of r²SCAN on nine mostly stiff crystals without moments, the gap's dE/d ln V was on average 1.0 eV from the measured one and its dE/dP 7 meV per GPa, though a soft crystal's error per GPa can be many times that."}, "notes": ["The slopes leave out spin–orbit coupling, which can change them.", "The remaining notes are on the crystal's structure and ground state.", "The gap in r²SCAN is typically 20 to 30% too narrow, by our tests."], "structure": {"cell": {"a": 4.642, "c": 15.936}, "sites": [["Na", "4c", 0, 0.5, 0], ["Na", "4e", 0, 0, 0.142], ["O", "2a", 0, 0, 0], ["I", "4e", 0, 0, 0.348]], "relaxed_in": "r²SCAN", "starting_structure": "a measured one from the Crystallography Open Database"}, "values": {"gap_slope_with_pressure_meV_per_GPa": 145, "gap_slope_with_log_volume_eV": -3.39, "least_direct_gap_slope_with_log_volume_eV": -3.39, "hydrostatic_bulk_modulus_GPa": 23.5}, "measured": ["Measured: bulk modulus 52 GPa (tetragonal)."], "ground_state": {"method": "r²SCAN", "program": "dft", "energy_above_hull_meV_per_atom": 0, "band_gap_eV": 3.01, "band_gap_with_spin_orbit_eV": 2.98, "magnetic_order": "none"}, "notes_on_the_results": {"notes": ["With 2% less and more volume (steps of 0.02 in ln V), and the shape and atoms relaxed, the pressure changes by +0.50 and −0.44 GPa, which is a bulk modulus of 23.5 GPa. Each 1% of volume changes a by 0.29% and c by 0.42%.", "The r²SCAN gap changes by +70 meV when squeezed and by −66 meV when stretched, so dE/d ln V is −3.39 eV and dE/dP is 144.7 meV per GPa.", "The gap stays direct, so the least direct gap has nearly the same slope."]}, "run_times": {"this_property": ["r²SCAN relaxation in a fixed cell, 5 runs (7 atoms, 243 k-points): from 9 s (1 step) to 18 s (4 steps) on 4 vCPUs (AMD EPYC), summing to 73 s.", "r²SCAN single point with band energies, 3 runs (7 atoms, 75 k-points): from 7 s (bands at 29 k-points) to 8 s (bands at 39 k-points) on 4 vCPUs (AMD EPYC), summing to 22 s.", "Together these used 6.3 vCPU-minutes."]}}